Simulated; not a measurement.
{"formula": "Ag12GaAl6", "space_group": "R-3", "property": "electric field gradients and quadrupole couplings", "method": {"name": "r²SCAN", "program": "dft", "known_error": "In our tests on 74 crystals, 83 quadrupole couplings of various elements lay typically 10% from the measured ones, and within 25% four times in five, though small ones can be far off."}, "notes": ["The gradients are for atoms at rest. Vzz is the tensor's principal value of largest size. A coupling is the size of eQVzz/h, for the isotope's tabulated quadrupole moment Q (Stone, IAEA, INDC(NDS)-0833, 2021). A site's number counts its element's sites in the structure's order."], "caution": "Some of these results are doubtful; see the notes after them.", "values": {"sites": {"Ag1": {"Vzz_1e21_V_per_m2": -2.2, "asymmetry": 0.59}, "Ag2": {"Vzz_1e21_V_per_m2": -1.2, "asymmetry": 0.79}, "Ga": {"Vzz_1e21_V_per_m2": -1.5, "asymmetry": 0.0, "isotope": "69Ga", "quadrupole_coupling_size_MHz": 6.22, "highest_NQR_line_MHz": 3.11}, "Al": {"Vzz_1e21_V_per_m2": 0.25, "asymmetry": 0.92, "Vzz_axis": "at 78° to its shortest bond (to Ag)", "isotope": "27Al", "quadrupole_coupling_size_MHz": 0.904, "highest_NQR_line_MHz": 0.242}}}, "structure": {"cell": {"a": 12.45, "c": 7.009}, "sites": [["Ag", "18f", 0.0115, 0.1392, 0.666], ["Ag", "18f", 0.066, 0.563, 0.6707], ["Ga", "3a", 0, 0, 0], ["Al", "18f", 0.0328, 0.2781, 0.3309]], "relaxed_in": "r²SCAN", "starting_structure": "a calculated one from the Alexandria database"}, "ground_state": {"method": "r²SCAN", "program": "dft", "energy_above_hull_meV_per_atom": 44, "magnetic_order": "none"}, "notes_on_the_results": {"notes": ["At Al, a coarser mesh of k-points changes the gradient by 8%.", "By Löwdin's projections, Al's p orbital along the axis of Vzz holds 0.88 electrons, and the two across it 0.87 each on average. These counts move charge from anions to cations, so they compare only between sites with like neighbours, and to about 0.03 electron. In our tests an imbalance of under 0.2 electron followed the gradient poorly.", "At Ag1, Ag2 and Ga, a coarser mesh of k-points may change the gradient by up to a quarter, or by 0.04 × 10²¹ V/m² where it is small.", "Where the asymmetry is near 1, Vzz's sign and axis say little."]}, "run_times": {"this_property": ["r²SCAN single point with electric field gradients, 2 runs (19 atoms): 34 s (7×7×7 k-mesh) and 41 s (640 k-points) on 16 vCPUs (Intel Xeon).", "r²SCAN single point (19 atoms, 7×7×7 k-mesh): 34 s on 16 vCPUs (Intel Xeon).", "Together these used 29 vCPU-minutes."]}}